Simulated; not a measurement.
{"formula": "BaMo4O8(PO4)2", "space_group": "I-42m", "property": "point defect", "of": {"defect": "interstitial Mo"}, "method": {"name": "DD-RSH-CAM supercell at one k-point, with the atoms held where r²SCAN left them after a search in PBEsol, and corrected for its size", "program": "VASP 6.6.1, with our DFT code for the band gap and the permittivities, and pydefect 0.10.1 for the correction"}, "notes": ["Charges from +4 to −4 were calculated, in a supercell of 92 atoms whose images lie 10.6 Å apart. There, at one mean-value k-point, away from Γ, VASP relaxed 32 defect structures with PBEsol, and then, with r²SCAN, the best at each charge that the defect held. A relaxation stops, often at its first step in the second functional, once it is predicted to gain under 4 meV more in the first or 8 meV in the second, and that gain is counted. One that runs out of steps may have up to 50 meV left. The size correction (after Kumagai and Oba) uses a static permittivity of 7.6 to 9.0 by axis.", "Only its likeliest places were calculated, so a lower one may have been missed.", "The remaining notes are on the crystal's structure and ground state.", "The gap in r²SCAN is typically 20 to 30% too narrow, by our tests."], "caution": "Some of these results are doubtful; see the notes after them.", "structure": {"cell": {"a": 7.475, "c": 11.254}, "sites": [["Ba", "2a", 0, 0, 0], ["Mo", "8i", 0.1219, 0.1219, 0.3697], ["P", "4c", 0, 0.5, 0], ["O", "8i", 0.1291, 0.1291, 0.5865], ["O", "8i", 0.1411, 0.1411, 0.2211], ["O", "16j", 0.1144, 0.3744, 0.9222]], "relaxed_in": "r²SCAN", "starting_structure": "a measured one from the Crystallography Open Database"}, "values": {"stable_charges": null, "transition_levels": null}, "ground_state": {"method": "r²SCAN", "program": "our DFT code", "energy_above_hull_meV_per_atom": 0, "magnetic_order": "none"}, "notes_on_the_results": {"notes": ["VASP then ran DD-RSH-CAM on nine of the defect's structures and on the perfect cell, with the atoms held. Those are the states that were stable in r²SCAN or might become so, with any other spin that lay lowest in PBEsol but that neither of the two could hold, and the hybrid hasn't tested any other charge. The valence-band top is the perfect cell's highest level, moved by r²SCAN's step from its k-point to the true top, and the gap of 4.5 eV is DD-RSH-CAM's by our DFT code. DD-RSH-CAM's share of exact exchange falls from 100% at short range to 27% at long range, which is the inverse of the crystal's electronic permittivity, and is half way between at 0.3 Å. Where a band edge is made of d levels whose shell isn't full, DD-RSH-CAM's gap can be far too wide: by 1 to 3 eV in the monoxides from MnO to NiO (Liu et al., 2020, J. Phys.: Condens. Matter 32, 015502). In our tests it is 0.7 eV too wide in TiO₂, whose shell is empty, and in LiCoO₂, whose cobalt has no moment, it is 6.5 eV where HSE06 gives 4.2.", "Its levels in DD-RSH-CAM aren't settled, since not every run finished soundly.", "Counting from the valence-band top, the study from r²SCAN's energies, in HSE06's gap of 3.2 eV, has (+3/+1) at 1.37 eV; (+1/−1) at 1.67 eV; (−1/−2) at 2.68 eV; (−2/−3) at 2.99 eV. That puts (+3/+1) 1.84 eV, (+1/−1) 1.54 eV, (−1/−2) 0.53 eV and (−2/−3) 0.22 eV below HSE06's conduction-band bottom. Not all of that study's levels are settled.", "These further numbers aren't settled. By DD-RSH-CAM's own states, at +4, +3, +2, +1, 0, −1, −2 and −4, (+4/+3) lies 0.15 eV above the valence-band top, (+3/+1) lies 1.99 eV above the valence-band top and (+1/−1) lies 1.59 eV below the conduction-band bottom."], "on_the_method": {"known_error": "This sort of defect wasn't checked systematically, but donors' levels deeper than 0.1 eV were 0.4 eV from measured ones on average, and anion vacancies' 0.2 eV."}}, "run_times": {"this_property": ["Our DFT code, r²SCAN DFPT permittivity and Born charges with their ground state (23 atoms, 75 k-points, further k-points of its own for the field's response): 15 s on 16 vCPUs (AMD EPYC).", "Our DFT code, RPA@r²SCAN dielectric matrix at one q-point with its ground state (23 atoms, 4 k-points, 1,311 empty bands, 150 eV screening cutoff): 67 s on 16 vCPUs (AMD EPYC).", "Our DFT code, DD-RSH-CAM single point (23 atoms, 3×3×3 k-mesh): 50 s on 16 vCPUs (AMD EPYC).", "Our DFT code, DD-RSH-CAM's screened stand-in single point with band energies (23 atoms, 3×3×3 k-mesh, bands at 5 k-points): 2.6 min on 16 vCPUs (AMD EPYC).", "Our DFT code, r²SCAN single point (23 atoms, 3×3×3 k-mesh): 10 s on 4 vCPUs (AMD EPYC).", "Our DFT code, HSE06 single point with band energies (23 atoms, 3×3×3 k-mesh, bands at 5 k-points): 2.1 min on 16 vCPUs (AMD EPYC).", "Our DFT code, r²SCAN single point with band energies (23 atoms, 75 k-points, bands at 4 k-points): 17 s on 4 vCPUs (AMD EPYC).", "Our DFT code, r²SCAN DFPT Γ-point phonons, permittivity and Born charges with their ground state (23 atoms, 75 k-points, further k-points of its own for the field's response): 71 s on 16 vCPUs (AMD EPYC).", "pydefect, finite-size charge corrections, 47 runs: 1 to 3 s each on 4 vCPUs (AMD EPYC), summing to 2.1 min.", "Its runs, timed or not, include those on the perfect crystal, and the semilocal search for the defect's structures."]}}